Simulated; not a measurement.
{"step": "cyclo[CCH(O)CH2CH2CCHCH2CH]* + O* → cyclo[CCH(O)CH2CH2CCHCHCH]* + OH*", "face": "Rh(111)", "about": "Part of a network of reactions for the thermal atomic layer deposition of Rh on itself. The slab was cut from the crystal at rev-vdW-DF2's lattice (a = 3.811 Å), and is 6.6 Å thick, with its lowest 50% of atoms held. In rev-vdW-DF2's tests of this slab with Cl, CO and an adatom, a finer k-mesh than the energies' moved an energy of adsorption by up to 0.01 eV (0.6%), a wider cell (where the site was the same) by 0.04 eV (2.1%), and more held layers by 0.06 eV (3.0%), where the percentages are of those energies' mean size. The clean slab has no moment in rev-vdW-DF2, but r²SCAN+rVV10 has a magnetic state that is 3 meV an atom lower, which isn't used.", "method": "Plane-wave PAW DFT in our DFT code. rev-vdW-DF2 made the structures and vibrations, from starts that learned potentials proposed, and r²SCAN+rVV10, optB88-vdW and RPBE are single points on those structures. optB88-vdW is close kin to rev-vdW-DF2, so their agreement shows little, and RPBE has no dispersion, so it binds large fragments too weakly. A star marks what is adsorbed. Each fragment is alone in its cell on a clean face, where a film that grows is crowded and rough. Energies are electronic, with no zero-point energy unless they say so. The slab is Rh100, with its lowest 50 atoms held, in a cell of 1.57 nm² by 25 Å, with a dipole correction. Its k-mesh is 2×2 shifted for structures and 3×3 for energies, which are extrapolated from a Gaussian smearing of 0.2 eV. Each energy had a search for lower electronic states. rev-vdW-DF2's also tested for a magnet, and the other methods have spin only where it found one. Wavenumbers are with the slab held still, so by the reduced mass the stretch of a bond to one of its atoms is too low, by up to about half where that atom is much the lighter. Reactants and products are each at their lowest found, and apart, from runs that aren't among those timed here. Atoms count as bonded within 1.22 times the sum of their covalent radii plus 0.1 Å, and hollows of different stacking aren't told apart.", "search": "The learned potential PET-MAD began 18 scans and 40 guesses with the bonds half made, and refined the lowest, which it also tried at 24 other places. Another learned potential climbed from 32 copies of the lowest tops. DFT tried 3 of the lowest paths, and a lower one may exist. Moves between sites and conformers are taken to be faster than the step. One calculator jumped between all these structures, which is the likely cause of any warning on its trajectory's energy.", "known_errors": ["Against 15 barriers of small molecules on Ru, Rh, Ir and NiAl, derived from measurements (three are those of functionals that match molecular beams, one of them RPBE), the mean absolute error was 0.41 eV (46% of the mean size) in rev-vdW-DF2, 0.50 (55%) in r²SCAN+rVV10, 0.35 (39%) in optB88-vdW and 0.16 (18%) in RPBE. On average rev-vdW-DF2 put the 7 from the gas 0.56 eV (77%) too low, the 5 splittings on the surface 0.29 eV (31%) too low and the 3 recombinations 0.28 eV (22%) too high. In rev-vdW-DF2, 29 differences between them of over 0.2 eV (0.87 on average) were 58% off, and 86% had the right sign. So rev-vdW-DF2 missed our pass mark (0.2 eV and 25%, with differences under 50% off and 85% right in sign). RPBE met it. Trends between faces are barely tested. No measured case had a halogen, a precursor or a large ligand, or was on Mo or a silicide.", "A random 162 steps were searched again on PET-MAD alone, about three times as hard and from another seed. In rev-vdW-DF2 its top was over 0.1 eV lower (about 14% of a typical barrier) in 24, and that much higher in 11. Only 10 of the lower ones were converged saddles that lead to the products, and those were at most 0.5 eV lower.", "As a test of the program alone, VASP made r²SCAN+rVV10 single points on the same structures for 1099 steps of smaller fragments without spin. Its barriers differed from our DFT code's by a mean 0.004 eV (0.6% of their mean size), and by at most 0.03."], "outcome": "The top is a saddle that was converged on DFT's forces, with a negative curvature along its mode. DFT relaxations from its two sides gave the structures before and after it. Those could stop at 0.05 eV/Å, so either may be a shelf and no true minimum.", "top_above_the_reactants_eV": {"rev-vdW-DF2": 1.33, "r²SCAN+rVV10": 1.41, "optB88-vdW": 1.39, "RPBE": 1.47, "range": "0.14 eV, 10% of their mean size (0.08 eV without RPBE)"}, "reaction_energy_eV": {"rev-vdW-DF2": -0.36, "r²SCAN+rVV10": -0.48, "optB88-vdW": -0.31, "RPBE": -0.25, "range": "0.23 eV, 66% of their mean size (0.17 eV without RPBE)", "signs": "agree"}, "rates": {"about": "By transition-state theory, at kT/h over the highest in free energy of the top and the two sides, with no tunnelling, diffusion or count of equivalent paths. Where two fragments meet, a constant is per site, and is to be multiplied by both coverages. The adsorbate's atoms vibrate harmonically on a rigid slab, with imaginary modes and those under 50 cm⁻¹ raised to that, which understates the entropy of what is loosely bound.", "°C": [200, 300, 400], "forward": {"rev-vdW-DF2_zero_point_change_to_the_top_eV": -0.17, "rev-vdW-DF2_prefactor_over_the_top_at_300_°C_per_s": "1.1e+13", "log10_rate_constant_per_s": {"rev-vdW-DF2": [0.6, 2.8, 4.4], "r²SCAN+rVV10": [-0.3, 2.1, 3.8], "optB88-vdW": [0.0, 2.3, 4.0], "RPBE": [-0.9, 1.6, 3.4], "range": [1.5, 1.2, 1.0], "range_without_RPBE": [0.9, 0.7, 0.6]}}, "backward": {"rev-vdW-DF2_zero_point_change_to_the_top_eV": -0.14, "rev-vdW-DF2_prefactor_over_the_top_at_300_°C_per_s": "2.8e+12", "log10_rate_constant_per_s": {"rev-vdW-DF2": [-4.0, -1.2, 0.9], "r²SCAN+rVV10": [-6.1, -2.9, -0.6], "optB88-vdW": [-4.1, -1.2, 0.8], "RPBE": [-4.4, -1.4, 0.6], "range": [2.1, 1.7, 1.5], "range_without_RPBE": [2.1, 1.7, 1.5]}}}, "in_rev-vdW-DF2": {"apart": {"cyclo[CCH(O)CH2CH2CCHCH2CH]*": "O to 1 Rh; C to 2 Rh (×2); C to 1 Rh (×2)", "O*": "O to 3 Rh", "OH*": "O to 3 Rh", "cyclo[CCH(O)CH2CH2CCHCHCH]*": "O to 1 Rh; C to 2 Rh (×2); C to 1 Rh (×3)"}, "along_the_path": {"before": {"eV_against_the_top_on_the_structures_mesh": -1.17, "parting_C7–H9_Å": 1.1, "forming_H9–O19_Å": 2.27, "bonded": "O to 1 Rh; C to 2 Rh (×2); C to 1 Rh (×2); O to 3 Rh"}, "top": {"eV_against_the_top_on_the_structures_mesh": 0.0, "parting_C7–H9_Å": 1.4, "forming_H9–O19_Å": 1.23, "bonded": "O to 1 Rh; C to 2 Rh (×2); C to 1 Rh (×2); O to 3 Rh"}, "after": {"eV_against_the_top_on_the_structures_mesh": -1.49, "parting_C7–H9_Å": 2.61, "forming_H9–O19_Å": 0.98, "bonded": "O to 1 Rh; C to 2 Rh (×2); C to 1 Rh (×3); O to 2 Rh"}}, "at_the_top": {"bonds_to_the_slab_Å": {"O1–Rh(s)": [1.97], "C4–Rh(s)": [2.05, 2.06], "C5–Rh(s)": [2.18], "C10–Rh(s)": [2.19], "C12–Rh(s)": [2.04, 2.06], "O19–Rh(s)": [2.0, 2.14, 2.19]}, "own_bonds_Å": {"O1–C2": 1.41, "C2–C4": 1.53, "C4–C5": 1.48, "C5–C7": 1.47, "C7–H9": 1.4, "C7–C10": 1.48, "C10–C12": 1.47, "C12–C13": 1.52, "C2–C16": 1.55, "C13–C16": 1.54, "H9–O19": 1.23}, "bader_charge_e": -1.26, "bader_charges_e": {"O1": -0.92, "C2": 0.54, "C4": -0.2, "C5": -0.08, "C7": -0.15, "C10": -0.07, "C12": -0.18, "C13": 0.04, "C16": 0.04, "O19": -0.86}, "work_function_eV": {"clean": 5.42, "with_it": 4.73}, "d_band_centre_of_the_bonded_atoms_when_clean_eV": -1.77, "largest_move_of_a_slab_atom_Å": 0.16, "wavenumbers_cm-1": "1622i 117 138 168 205 253 263 284 308 315 355 372 407 429 443 454 516 544 585 637 654 736 781 809 824 840 866 903 910 918 965 990 1002 1023 1088 1098 1116 1166 1174 1210 1224 1233 1260 1273 1296 1299 1317 1387 1410 2727 2815 2917 2929 2948 2961 2969 2992", "structure_Å": "O1 0.00 0.00 2.03; C2 1.03 -0.74 2.64; H3 1.58 -0.05 3.32; C4 2.05 -1.31 1.65; C5 3.19 -2.12 2.14; H6 3.97 -1.57 2.69; C7 2.96 -3.48 2.64; H8 3.28 -3.68 3.68; H9 3.85 -4.45 2.18; C10 1.79 -4.24 2.15; H11 1.63 -5.19 2.67; C12 0.57 -3.57 1.67; C13 -0.33 -2.92 2.70; H14 -0.72 -3.71 3.38; H15 -1.24 -2.47 2.22; C16 0.39 -1.84 3.51; H17 -0.33 -1.35 4.18; H18 1.17 -2.30 4.14; O19 4.13 -5.39 1.43; Rh(s) -0.13 -0.01 0.06; Rh(s) 2.58 -0.06 0.11; Rh(s) 1.19 -2.37 0.11; Rh(s) 3.96 -2.36 0.11; Rh(s) 2.53 -4.75 0.15; Rh(s) -0.14 -4.68 0.11; Rh(s) 5.34 -4.71 0.01; Rh(s) 3.94 -7.08 0.05"}}, "notes": ["Whatever has over nine atoms other than H is in a wider cell than the rest. Each energy is taken against its own cell's clean slab."], "run_times": ["a search for a fragment's poses with the learned potential PET-MAD (118 atoms): 763 s on 16 vCPUs (AMD EPYC).", "a search for a step's saddles with the learned potential PET-MAD (119 atoms): 3,621 s on 16 vCPUs (AMD EPYC).", "rev-vdW-DF2 search for a saddle and its ends in our DFT code, with the learned potential PET-MAD choosing the steps (119 atoms): 1,933 s on 16 vCPUs (AMD EPYC).", "rev-vdW-DF2 relaxation of a slab in our DFT code (100 atoms): 59 s on 16 vCPUs (AMD EPYC).", "rev-vdW-DF2 single point on a slab in our DFT code, with a search for lower electronic states, 2 runs (100 atoms): 37 to 712 s each on 16 vCPUs (AMD EPYC).", "r²SCAN+rVV10 single point on a slab in our DFT code, with a search for lower electronic states, 2 runs (100 to 119 atoms): 352 to 603 s each on 16 vCPUs (AMD EPYC).", "optB88-vdW single point on a slab in our DFT code, with a search for lower electronic states, 2 runs (100 to 119 atoms): 75 to 145 s each on 16 vCPUs (AMD EPYC).", "RPBE single point on a slab in our DFT code, with a search for lower electronic states, 2 runs (100 to 119 atoms): 57 to 178 s each on 16 vCPUs (AMD EPYC, Intel Xeon).", "searches for saddles and their ends with a learned potential, and not DFT (119 atoms): 24 s on one shared H100.", "a run of our DFT code that needed more memory (119 atoms): 1,906 s on 16 vCPUs (Intel Xeon).", "rev-vdW-DF2 single point on a slab in our DFT code, with a search for lower electronic states (119 atoms): 394 s on 32 vCPUs (AMD EPYC).", "rev-vdW-DF2 force constants of an adsorbate by finite differences in our DFT code, 4 runs (119 atoms): 1,019 to 3,813 s each on 16 vCPUs (AMD EPYC, Intel Xeon)."]}